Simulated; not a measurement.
{"formula": "CsKI2", "space_group": "R-3m", "property": "band gap", "method": {"name": "HSE06, without phonons or spin–orbit coupling, but for the values that name the coupling", "program": "dft"}, "notes": ["The change that spin–orbit coupling makes to the gap is from HSE06 made self-consistent with it."], "values": {"band_gap_eV": 4.94, "gap_type": "direct", "valence_top_at": "Γ", "conduction_bottom_at": "Γ", "least_direct_gap_eV": 4.94, "band_gap_with_spin_orbit_eV": 4.6, "least_direct_gap_with_spin_orbit_eV": 4.6}, "structure": {"cell": {"a": 5.151, "c": 25.747}, "sites": [["Cs", "3a", 0, 0, 0], ["K", "3b", 0, 0, 0.5], ["I", "6c", 0, 0, 0.2412]], "relaxed_in": "r²SCAN+rVV10", "starting_structure": "a calculated one from the Alexandria database"}, "ground_state": {"method": "r²SCAN+rVV10", "program": "dft", "energy_above_hull_meV_per_atom": 28, "band_gap_eV": 4.43, "band_gap_with_spin_orbit_eV": 4.12, "magnetic_order": "none"}, "notes_on_the_results": {"on_the_method": {"known_error": "In our tests on ten ionic halides to which it gave 4 to 6 eV, HSE06 was 1.1 to 2.6 eV narrower than the measured band gap."}}, "run_times": {"this_property": ["HSE06 single point, 2 runs (4 atoms): 9 s (32 k-points) and 11 s (25 k-points) on 16 vCPUs (Intel Xeon).", "HSE06+SOC single point (4 atoms, 25 k-points): 13 s on 16 vCPUs (AMD EPYC).", "Together these used 8.8 vCPU-minutes."]}}